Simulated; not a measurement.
{"formula": "VPd2Pt", "space_group": "I4/mmm", "property": "relaxed structure and formation energy", "method": {"name": "r²SCAN", "program": "dft", "known_error": "On magnetic metals in our tests, it missed measured formation enthalpies by 0.08 eV per atom and volumes by 2% on average. Its competing phases and elements may have used any of our builds. Put on one zero, their energies agreed within 0.13 meV per atom in nine of ten, but about one magnetic run in fifty ended in another state."}, "notes": ["A learned potential took the relaxation's first steps, and DFT finished it. No distortion of lower symmetry was looked for, except any that an order of spins or orbitals brings, so the crystal may be unstable against one.", "The values with spin–orbit coupling rest on a further run, with no atom moved and the spins started along c. All the others leave it out.", "The hull is built from a list of measured and predicted phases of these elements, in the same method. Most of those were relaxed by a learned potential and then loosely by DFT, which in a few left the potential's cell as it was.", "In our tests the cohesive energies of 22 transition metals missed by 0.4 eV per atom on average, and a compound carries its elements' errors in proportion.", "The states at the Fermi level are averaged over about 0.1 eV.", "The formation energy is relative to bcc V, fcc Pd (ferromagnetic in r²SCAN, unlike the real metal; the moments lower that metal by about 10 meV per Pd atom) and fcc Pt.", "Our list of phases has no other structure of this formula, so none was compared.", "r²SCAN can give a metal moments that are too large, or that the real one lacks, and can choose the wrong order."], "values": {"formation_energy_eV_per_atom": -0.361, "energy_above_hull_meV_per_atom": 30, "cohesive_energy_eV_per_atom": 5.0, "band_gap_eV": 0.0, "states_at_fermi_level_per_eV_per_atom": 0.73, "unenhanced_sommerfeld_coefficient_mJ_per_K2_per_mol_of_atoms": 1.73, "density_g_per_cm3": 13.07, "volume_Å3_per_atom": 14.57, "magnetic_order": "antiferromagnetic", "kind_of_order_is_decided_in_this_method": true, "net_moment_μB_per_formula_unit": 0.0, "formation_energy_with_spin_orbit_eV_per_atom": -0.354, "band_gap_with_spin_orbit_eV": 0.0, "states_at_fermi_level_with_spin_orbit_per_eV_per_atom": 0.74, "dimensions_of_bonding": 3, "is_polar": false, "nearest_neighbours_Å": {"Pd–Pd": 2.71, "V–Pt": 2.71}, "neighbours": {"V": "4 Pt at 2.71 Å and 8 Pd at 2.76 Å [cuboctahedron]", "Pd": "4 Pd at 2.71 Å, 4 V at 2.76 Å and 4 Pt at 2.76 Å [cuboctahedron]", "Pt": "4 V at 2.71 Å and 8 Pd at 2.76 Å [cuboctahedron]"}, "shortest_distances_of_other_pairs_Å": {"V–V": 3.83, "Pt–Pt": 3.83}, "lowest_mixture_of_other_formulas": [{"formula": "VPdPt", "space_group": "Cmcm", "share_of_atoms": 0.5, "formation_energy_eV_per_atom": -0.498, "structure_is_from": "our own calculations"}, {"formula": "VPd8", "space_group": "I4/mmm", "share_of_atoms": 0.375, "formation_energy_eV_per_atom": -0.173, "structure_is_by_analogy": true}, {"formula": "VPt2", "space_group": "Immm", "share_of_atoms": 0.125, "formation_energy_eV_per_atom": -0.615, "structure_is_from": "the Materials Project"}], "energy_above_that_mixture_meV_per_atom": 30}, "structure": {"cell": {"a": 3.832, "c": 7.937}, "sites": [["V", "2a", 0, 0, 0], ["Pd", "4d", 0, 0.5, 0.25], ["Pt", "2b", 0, 0, 0.5]], "relaxed_in": "r²SCAN", "before_relaxation": {"source": "a calculated one from the Open Quantum Materials Database", "space_group": "I4/mmm", "cell": {"a": 3.85, "c": 7.913}, "sites": [["V", "2a", 0, 0, 0], ["Pd", "4d", 0, 0.5, 0.25], ["Pt", "2b", 0, 0, 0.5]]}}, "run_times": {"relaxation_and_ground_state": ["The learned potential PET-OMat, first guess at the structure, which DFT may not use (4 atoms): 7 s on 4 vCPUs (AMD EPYC).", "r²SCAN single point, 8 runs: from 6 s (4 atoms, 800 k-points, light settings) to 45 s (8 atoms, 432 k-points, spin-polarised, light settings) on 4 vCPUs (Intel Xeon), summing to 2.6 min.", "r²SCAN single point, 3 runs (8 atoms, spin-polarised): from 21 s (500 k-points, light settings) to 33 s (810 k-points) on 16 vCPUs (Intel Xeon), summing to 79 s.", "r²SCAN relaxation (4 atoms, 600 k-points, spin-polarised, 4 steps): 29 s on 4 vCPUs (Intel Xeon).", "r²SCAN relaxation, 3 runs (spin-polarised, 5 steps): from 17 s (4 atoms, 3,456 k-points) to 41 s (8 atoms, 375 k-points) on 16 vCPUs (Intel Xeon), summing to 86 s.", "r²SCAN single point with band energies (8 atoms, 810 k-points, bands at 296 k-points, spin-polarised): 34 s on 16 vCPUs (Intel Xeon).", "r²SCAN single point with density of states (8 atoms, 180 k-points, 1,440-point k-mesh for the density of states, spin-polarised): 17 s on 16 vCPUs (Intel Xeon).", "r²SCAN+SOC single point with density of states (8 atoms, 180 k-points, 1,440-point k-mesh for the density of states): 69 s on 16 vCPUs (Intel Xeon).", "Together these used 89 vCPU-minutes."]}}